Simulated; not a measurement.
{"formula": "C3H8O6P2Zn", "space_group": "P2_1/c", "property": "Bader charges", "method": {"name": "r²SCAN+rVV10, with Bader's analysis of the density", "program": "our DFT code", "known_error": "In our tests on over 100 crystals, our DFT code's and VASP's mean charges of an element differed by 0.01 e in the median, and by about 0.3 e at most, in perchlorates, where our DFT code's match a calculation with all the electrons."}, "notes": ["Sites are numbered by element in the order of the structure's list, and are given only where an element's atoms differ by 0.05 e or more.", "A Bader charge is not an oxidation state: in a salt it's usually smaller, and in an alloy it also counts how the atoms share the space.", "Our own script averages the atoms' charges, and gives any maximum of the density on a bond between two like atoms of a non-metal or metalloid to those atoms.", "The remaining notes are on the crystal's structure and ground state.", "The gap in r²SCAN+rVV10 is typically 20 to 30% too narrow, by our tests."], "values": {"mean_charges_e": {"Zn": 1.42, "H": 0.21, "C": -0.47, "P": 3.66, "O": -1.5}, "charges_of_unlike_sites_e": {"H1": 0.06, "H2": 0.02, "H3": 0.08, "H4": 0.07, "H5": 0.03, "H6": 0.05, "H7": 0.67, "H8": 0.67, "C1": -0.72, "C2": 0.03, "C3": -0.72, "O1": -1.51, "O2": -1.51, "O3": -1.52, "O4": -1.51, "O5": -1.47, "O6": -1.46}, "mean_basin_volumes_Å3": {"Zn": 10.7, "H": 5.0, "C": 9.9, "P": 3.5, "O": 17.0}}, "structure": {"cell": {"a": 8.584, "b": 4.99, "c": 19.429, "beta": 114.15}, "sites": [["Zn", "4e", 0.1257, 0.0798, 0.1906], ["H", "4e", 0.1102, 0.1566, 0.5182], ["H", "4e", 0.1246, 0.7039, 0.4657], ["H", "4e", 0.1319, 0.1127, 0.3884], ["H", "4e", 0.3323, 0.1858, 0.5549], ["H", "4e", 0.3477, 0.7086, 0.5091], ["H", "4e", 0.355, 0.1139, 0.4336], ["H", "4e", 0.4632, 0.0249, 0.8615], ["H", "4e", 0.4661, 0.1013, 0.3121], ["C", "4e", 0.2286, 0.0405, 0.5412], ["C", "4e", 0.2354, 0.6625, 0.9834], ["C", "4e", 0.2431, 0.5176, 0.9156], ["P", "4e", 0.2534, 0.7332, 0.8441], ["P", "4e", 0.2502, 0.6086, 0.1286], ["O", "4e", 0.0962, 0.5932, 0.3088], ["O", "4e", 0.1276, 0.6574, 0.6115], ["O", "4e", 0.2379, 0.0989, 0.6825], ["O", "4e", 0.2896, 0.5641, 0.7865], ["O", "4e", 0.4161, 0.5916, 0.3896], ["O", "4e", 0.438, 0.7332, 0.1655]], "relaxed_in": "r²SCAN+rVV10", "starting_structure": "a measured one from the Crystallography Open Database"}, "ground_state": {"method": "r²SCAN+rVV10", "program": "our DFT code", "energy_above_hull_meV_per_atom": 41, "magnetic_order": "none"}, "run_times": {"this_property": ["Our DFT code, r²SCAN+rVV10 single point with Bader charges (80 atoms, 70 k-points): 57 s on 16 vCPUs (AMD EPYC)."]}}